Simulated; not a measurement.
{"film": "amorphous In–Ga–Zn oxide (In:Ga:Zn = 5:1:3)", "defect": "one added H", "method": "Plane-wave PAW DFT in VASP 6.6.1, with the potentials In_d, Ga_d_GW, Zn, O and H, at 450 eV, in a periodic amorphous cell of about 72 metal atoms, made self-consistent at the one k-point (¼, ¼, ¼). Each run begins with a rough one in PBEsol, which in a charged cell gives a BRMIX warning, as it starts from neutral atoms. Every run is a single point at a structure that r²SCAN relaxed in our DFT code, in a cell that a learned potential had quenched. A defect's structure is a minimum from a search about one site. It needn't be the lowest there, nor its charge the stable one. The cell has one defect for about 100 O, and a uniform background cancels any charge. Its O are matched to the perfect film's by the least movement, which also names any vacant site, and a distance from the defect is from the nearest of that site and its H. r²SCAN and LAK are meta-GGAs, and HSE06 is a screened hybrid. A shift is a core electron's binding energy, as XPS sees it, less its element's mean in the perfect cell. An initial-state shift has no hole, and is that of the depth of r²SCAN's 1s level, for the metals too. A shift with the hole comes from the cost in total energy of taking an electron from one atom's O 1s, In 3d, Ga 2p or Zn 2p shell and out of the cell, while the valence electrons relax, without spin, and the atoms and the other core electrons are held. That cost less the 1s level's depth is set against its mean over eight O, or two atoms of that metal, drawn at random from the perfect cell, and the difference is added to the initial-state shift. A defect's cell is aligned with the perfect one on the levels of the half of the atoms that lie furthest from the defect. The atoms described are any hydroxyl's O, the nearest metal to any H on metal and, where electrons are trapped, the nearby metal or pair of metals whose spheres gain most s electrons in r²SCAN. Beside an H, those must also match the metals that hold the electrons in our DFT code. If that leaves no O or no metal, the most changed one is added, which is that within 4 Å whose 1s level the defect moves most, up or down. In, Ga and Zn count as bonded to O within 2.65, 2.35 and 2.5 Å, and to H within 2.45, 2.2 and 2.25, and H to O within 1.3.", "film's_making": "The film is modelled by 6 cubic, periodic and stoichiometric cells of 168 atoms, with no surface and no hydrogen of their own. A learned potential cooled each from a melt, at 10 K/ps from 1,900 to 700 K, at no pressure. 2 more of this film's cells were dropped for beginning to crystallise. r²SCAN relaxed the cells to zero pressure, though a cube keeps a shear stress of about 1 GPa, and aged them: it put a vacancy (neutral, and +2) or a proton at each O, or a hydride beside each metal atom, relaxed, undid that and relaxed again, and kept any form that was over 0.04 eV lower with no O–O or metal–metal bond. A wider search can still find lower ones. A sputtered or ALD film isn't made so, and its structure may differ.", "known_errors": "An initial-state shift can have the wrong sign beside a defect: in our first 450 or so defects, r²SCAN's hole added 0.4 to 1.0 eV at a hydroxyl, and took 0.3 to 1.0 eV from a metal with trapped electrons, 0.2 ± 0.1 from a hydride's metal and 0.1 ± 0.2 from an O beside a vacancy. Beside a charged defect that was alone, with no free carriers, the shifts would be roughly 0.2 eV higher for each positive charge and lower for each negative one, which can be 100% of them, and that isn't added. The few drawn atoms leave the zero of the shifts with a hole unsure by about 0.04 eV, or 8% of a shift of 0.5 eV. In five defects' cells, a cutoff of 600 eV or four k-points moved r²SCAN's shifts by at most 0.01 eV, or 2% of their mean size. Between gases, such shifts were within about 5% of those of PySCF with all electrons, though each metal had only two or three gases. No larger cell was tried, and no second code has repeated a film.", "lab_check": "Against hydroxyls' measured O 1s shifts in eight crystalline hydroxides and oxyhydroxides, r²SCAN's were 14% (0.16 eV) off on average, mostly too small, which passes our bar of 25%. LAK's and HSE06's were 12% off. In amorphous InGaZnO₄, ZnGa₂O₄ and ZnAl₂O₄, seven separations of O 1s from a metal's line, less the same in that metal's own oxide, were 92% (0.23 eV) off in r²SCAN, which misses that bar, though the sources themselves scatter by 0.1 to 0.3 eV. The shifts of metal–metal bonds in GaSe and InSe had the right sign and were 33% too small, but are too few for a test. No shift at a vacancy or a hydride was checked.", "series": "XPS shifts: added H atoms in amorphous In–Ga–Zn oxide (In:Ga:Zn = 5:1:3)", "cell": {"name": "cell 4, site 110", "atoms_with_no_defect": "In40 Ga8 Zn24 O96", "side_Å": 13.02, "film's_density_g/cm³": 6.31}, "charge": "−1", "hydrogen_is": "a hydroxyl", "atoms_within_4_Å_of_the_defect_or_described_below,_by_their_numbers_in_this_cell,_xyz_in_Å": "H 168: 0.00 0.00 0.00; O 110: 0.02 -0.98 0.11; O 108: -0.36 1.73 -0.07; Zn 48: -1.81 1.52 1.09; In 14: -0.50 -1.54 2.30; In 3: -0.35 -2.30 -1.68; O 158: -1.96 -0.05 2.22; O 148: 3.01 -0.49 0.03; In 5: 2.05 -2.30 0.18; In 10: 2.55 0.40 -1.74; In 30: 1.18 2.75 0.95; O 80: 1.59 1.25 2.45; In 36: -0.01 2.41 -2.11; O 88: 1.65 -1.53 -2.39; O 165: 2.09 2.48 -0.93; In 37: -3.01 -1.43 0.55; O 131: 1.50 -1.99 2.35; O 105: 1.14 1.07 -3.09; In 8: -2.87 -0.21 -2.04; O 93: -1.20 -1.06 -3.16; O 72: 0.47 -3.59 -0.23; O 151: -1.81 -2.91 1.48; O 79: -2.14 2.12 -2.39", "about_this_form": ["Its H is bonded as at charge +1, and metals nearby trap the two further electrons. Except in Ga-rich films with no In, such forms nearly always lie over their site's form at +1 in HSE06, even with the Fermi level at the conduction edge.", "The film doesn't go back once this defect is undone, so its changes include a lasting rearrangement."], "atoms": [{"line": "O 1s of atom 110", "is": "a hydroxyl's O", "neighbours_(and_how_many_O_each_metal_has)": "In at 2.25 Å (6 O), In at 2.33 Å (5 O), In at 2.42 Å (6 O); H at 0.988 Å", "from_the_defect_Å": 0.99, "in_the_perfect_film": "Zn at 2.10 Å (4 O), In at 2.10 Å (5 O), In at 2.12 Å (5 O), In at 2.33 Å (6 O)", "moved_from_there_Å": 2.23, "initial-state_shift_in_r²SCAN_eV": -0.02, "of_which_the_change_from_the_perfect_film_eV": -0.15, "shift_with_the_hole_eV": {"r²SCAN": 0.44, "LAK": 0.58, "HSE06": 0.42}}, {"line": "In 3d of atom 8", "is": "a metal with a share of the trapped electrons", "neighbours": "O at 2.07, 2.18, 2.29 and 2.46 Å; nearest metal In at 2.87 Å", "from_the_defect_Å": 3.53, "in_the_perfect_film": "O at 2.03, 2.10, 2.12, 2.24 and 2.25 Å; nearest metal Zn at 3.11 Å", "moved_from_there_Å": 0.51, "s_electrons_gained_in_r²SCAN": 0.11, "initial-state_shift_in_r²SCAN_eV": 0.41, "of_which_the_change_from_the_perfect_film_eV": 0.16, "shift_with_the_hole_eV": {"r²SCAN": -0.11, "LAK": -0.15, "HSE06": -0.14}}, {"line": "In 3d of atom 37", "is": "a metal with a share of the trapped electrons", "neighbours": "O at 2.11, 2.16, 2.25 and 2.41 Å; nearest metal In at 2.87 Å", "from_the_defect_Å": 3.38, "in_the_perfect_film": "O at 2.06, 2.10, 2.10, 2.14 and 2.35 Å; nearest metal Ga at 2.96 Å", "moved_from_there_Å": 0.36, "s_electrons_gained_in_r²SCAN": 0.1, "initial-state_shift_in_r²SCAN_eV": 0.3, "of_which_the_change_from_the_perfect_film_eV": 0.19, "shift_with_the_hole_eV": {"r²SCAN": -0.23, "LAK": -0.25, "HSE06": -0.27}}], "other_atoms_within_4_Å": {"columns": "the atom (and its neighbours), its distance from the defect in Å, its initial-state shift in r²SCAN, and the change in that from the perfect film, in eV", "rows": ["O 108 (In2Zn, was In2Zn2) 1.77 -0.33 -0.20", "Zn 48 (4 O) 2.60 0.06 0.12", "In 14 (5 O) 2.82 -0.01 -0.22", "In 3 (6 O) 2.87 -0.50 -0.10", "O 158 (In2Zn2) 2.96 0.03 -0.19", "O 148 (In2Zn) 3.05 -0.23 -0.01", "In 5 (6 O) 3.09 -0.32 -0.09", "In 10 (5 O) 3.11 -0.03 0.09", "In 30 (5 O) 3.14 -0.21 -0.09", "O 80 (In2Zn) 3.18 -0.59 -0.03", "In 36 (5 O, was 6 O) 3.20 -0.28 -0.33", "O 88 (In4) 3.28 -0.60 0.01", "O 165 (In3Ga) 3.37 -0.23 -0.25", "O 131 (In3Zn) 3.43 0.20 0.11", "O 105 (In3) 3.47 -0.58 -0.06", "O 93 (In3Zn) 3.55 0.02 -0.09", "O 72 (In2Ga, was In3Ga) 3.63 -1.00 -0.77", "O 151 (In2Ga) 3.73 -0.55 -0.22", "O 79 (In3Zn) 3.84 0.22 -0.20"]}, "initial-state_shifts_in_r²SCAN_of_the_cell's_95_O_other_than_a_hydroxyl's": {"mean_change_from_the_perfect_film_of_the_12_within_4_Å_eV": -0.16, "greatest_eV": {"here": 1.01, "at_the_same_sites_in_the_perfect_film": 0.92}, "number_over_+0.8_eV": {"here": 1, "at_the_same_sites_in_the_perfect_film": 1}}, "rough_addition_to_the_shifts_beside_the_defect_if_it_were_alone,_with_no_background_or_free_carriers,_as_a_point_charge_in_the_film's_calculated_static_permittivity_eV": -0.18, "mean_seconds_for_one_hole_on_16_vCPUs,_with_the_last_two_starting_from_r²SCAN's_orbitals": {"the start in PBEsol": 220, "r²SCAN": 344, "LAK": 410, "HSE06": 2184}, "run_times": ["r²SCAN ground state, with core levels and field gradients, in VASP, 2 runs (168 to 169 atoms): 626 to 646 s each on 16 vCPUs (AMD EPYC).", "single points with a core hole in r²SCAN, then LAK, then HSE06, in VASP, 3 runs (169 atoms): 2,762 to 3,381 s each on 16 vCPUs (AMD EPYC, Intel Xeon).", "LAK ground state, with core levels and field gradients, in VASP (169 atoms): 1,232 s on 16 vCPUs (AMD EPYC).", "HSE06 ground state, with core levels and field gradients, in VASP (169 atoms): 2,633 s on 16 vCPUs (AMD EPYC)."]}